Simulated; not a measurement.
{"formula": "Cu2TcI6", "space_group": "R-3", "property": "magnetocrystalline anisotropy and orbital moments", "method": {"name": "r²SCAN with spin–orbit coupling, in the projected form, by second variation", "program": "dft", "known_error": "On insulators with first-row d³ or high-spin d⁵ ions in our tests, it missed the measured anisotropy by up to 0.35 meV per magnetic atom. On eight of those in the DFT code, second variation missed by up to 0.13 meV, which was half of that crystal's measured value, and gave the wrong sign for one with a tiny anisotropy. r²SCAN has no unique form for spins that can tilt. On 60 random magnets with small cells, in the DFT code but with older PAW data and coarser k-meshes, the spin–orbit part in its multicollinear form, which we trust less, differed from the projected form's by a median of 21%, and had the other sign for 6. In the projected form, second variation came within 10% of self-consistent runs for 56 of the 58 of those that had both."}, "notes": ["These values belong to the calculated collinear order, which may well not be the real one, and another order would have others.", "With 4d and 5d ions we have set three insulators against measurements, whose sizes are uncertain by a factor of two or three. For SrRu₂O₆ and NaOsO₃ r²SCAN gave the measured easy axis, but a smaller size, by up to about five times, or fifteen with canting left out. For (NH₄)₂ReF₆, with rubidium standing in for its ammonium, it gave about twice the size that a powder's susceptibility suggests, and the other sign.", "The anisotropy is for 0 K, and includes the dipolar energy. We haven't tested the orbital moments against measurements.", "The remaining notes are on the crystal's structure and ground state.", "r²SCAN binds monovalent Cu in halides too weakly against divalent Cu and the metal, by 0.3 to 0.5 eV for each Cu atom in our tests against measurement. So it makes the real CuCl, CuBr and CuI unstable, and halides with less Cu too stable.", "The ground state's band edges weren't searched for again with spin–orbit coupling, so its gap with that may be too wide. The ground state's two gaps alone don't show whether spin–orbit coupling has inverted the bands.", "Without a U, the gap in r²SCAN+rVV10 of a compound with moments on an open d shell can be several times too narrow.", "With spin–orbit coupling a gap in r²SCAN+rVV10 is usually too narrow, unless the bands are inverted, so it needn't be nearer the real one than the gap without.", "r²SCAN+rVV10 can choose the wrong magnetic order, or give one to a crystal that really has none."], "caution": "The crystal's structure or ground state is in some doubt; see the notes after the results.", "structure": {"cell": {"a": 7.046, "c": 19.905}, "sites": [["Cu", "6c", 0, 0, 0.2615], ["Tc", "3a", 0, 0, 0], ["I", "18f", 0.0161, 0.3224, 0.081]], "relaxed_in": "r²SCAN+rVV10", "starting_structure": "a calculated one, made by putting other elements into a structure from the Materials Project or the Crystallography Open Database and relaxing it with the learned potential PET-OMat"}, "values": {"anisotropy_constant_MJ_per_m3": -1.22, "anisotropy_energy_meV_per_magnetic_atom": -2.2, "easy_plane_at_right_angles_to": "[0.28 0.02 1]", "direction_is_clear_of_the_known_error": true, "orbital_moments_μB": {"spins along [0.28 0.02 1]": {"Tc": 0.087, "I": 0.001}, "spins along [1 0.77 −0.02]": {"Tc": 0.126, "I": -0.003}}}, "ground_state": {"method": "r²SCAN+rVV10", "program": "dft", "energy_above_hull_meV_per_atom": 27, "magnetic_order": "antiferromagnetic"}, "notes_on_the_results": {"notes": ["In the calculated order, spins are opposed in 2/3 of the Tc–Tc pairs at 7.05 Å and in 2/3 at 7.78 Å. The real crystal's pattern can be another.", "Spin–orbit coupling is added to the collinear state by second variation. In r²SCAN the spin moments within atomic spheres are Tc ±2.19 μB. Without spin–orbit coupling, and on a rough k-mesh, the gap is about 0.5 eV.", "The spins lie in the plane at right angles to [0.28 0.02 1]. Along [0.28 0.02 1] they cost 2.18 meV per magnetic atom more, so K = −1.22 MJ/m³, to within about 0.02 from the k-points and their smearing. Within the plane, [1 0.77 −0.02] is easier than [−0.43 1 0.03] by 0.25 meV per magnetic atom. The order has less symmetry than the crystal, and this is for the domain whose spins are reversed by the shortest step along [110] and kept by that along b.", "In meV per magnetic atom, the energy along [1 0.77 −0.02] less that along [0.28 0.02 1] is made of −2.18 from spin–orbit coupling in second variation and +0.00 from the dipolar fields between the atoms (without a sample's shape). Half the change in each element's spin–orbit energy is Cu +0.17, Tc −0.43, I −1.91. That splits what two elements cause together equally between them, and would add up to the first part if second order were exact.", "Orbital moments are means over a site's atoms, projected on orthogonalised (Löwdin) atomic orbitals, in second variation, and positive where parallel to the atom's spin.", "The dipolar part is summed over the spin density of the run without spin–orbit coupling. It leaves out each atom's field on itself, taking an atom to be all the points that lie nearest to it.", "In its projected form, r²SCAN sees the spin density only along the direction that is being tested, so a tilt of the spins away from that direction has no exchange field.", "The finest k-mesh has 288 points, with a smearing of 0.05 eV. The directions are compared by their free energies at that smearing. The PAW data and the cutoff, of 528 eV, are the defaults of the DFT code.", "The remaining notes are on the crystal's structure and ground state.", "In its magnetic order, a distortion shifts atoms by up to 0.01 Å, which is averaged out in the structure that is given."]}, "run_times": {"this_property": ["r²SCAN single point (18 atoms, 36 k-points, spin-polarised): 32 s on 8 vCPUs (Intel Xeon).", "NumPy and SciPy, dipolar sum over the spin density: 11 s on 8 vCPUs (Intel Xeon).", "r²SCAN single point with force-theorem magnetic anisotropy, continued from the converged state (18 atoms, 36 k-points, 288-point k-mesh for the non-self-consistent bands, spin-polarised): 7.2 min on 8 vCPUs (Intel Xeon).", "Together these used 63 vCPU-minutes."]}}